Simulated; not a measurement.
{"formula": "Sr2GeS4", "space_group": "P2_1/m", "property": "spin–orbit splittings at the band edges", "method": {"name": "r²SCAN with spin–orbit coupling", "program": "dft", "known_error": "In our tests on 11 semiconductors with no atom heavier than tellurium, r²SCAN's split-off energies were typically 5% under the measured ones (in Carrier and Wei, arXiv:cond-mat/0403409), while its gaps are usually too narrow, and its spin splittings have had only one test against measurement (Sakano et al., arXiv:1205.3005)."}, "notes": ["The bands, and so the gap, were made self-consistent with spin–orbit coupling, with no atom moved.", "The crystal has an inversion, which with time reversal keeps every level twofold, so no band's spins are split.", "Coordinates of k are in the reciprocal axes of the conventional cell.", "The remaining notes are on the crystal's structure and ground state.", "The gap in r²SCAN+rVV10 is typically 20 to 30% too narrow, by our tests."], "values": {"r²SCAN_gap_without_the_coupling_eV": 2.79, "r²SCAN_gap_with_the_coupling_eV": 2.79, "valence_top_at": "Γ", "conduction_bottom_at": "zone-boundary point k = (0.5, 0, 0)", "valence_spin_splitting_meV": 0, "valence_spin_splitting_coefficient_α_eV_Å": 0, "conduction_spin_splitting_meV": 0, "conduction_spin_splitting_coefficient_α_eV_Å": 0}, "structure": {"cell": {"a": 6.69, "b": 6.666, "c": 8.205, "beta": 108.2}, "sites": [["Sr", "2e", 0.2214, 0.25, 0.0534], ["Sr", "2e", 0.267, 0.25, 0.5676], ["Ge", "2e", 0.7745, 0.25, 0.2003], ["S", "2e", 0.5814, 0.25, 0.375], ["S", "2e", 0.5991, 0.25, 0.9236], ["S", "4f", 0.0048, 0.0048, 0.7396]], "relaxed_in": "r²SCAN+rVV10", "starting_structure": "a calculated one from the Materials Project"}, "ground_state": {"method": "r²SCAN+rVV10", "program": "dft", "energy_above_hull_meV_per_atom": 0, "magnetic_order": "none"}, "notes_on_the_results": {"notes": ["Without the coupling, neither edge is a threefold level that lies clear of the other bands, so no split-off energy is given."]}, "run_times": {"this_property": ["r²SCAN single point (14 atoms, 24 k-points): 4 s on 4 vCPUs (AMD EPYC).", "r²SCAN single point (14 atoms, 120 k-points): 10 s on 16 vCPUs (AMD EPYC).", "r²SCAN single point with band energies (14 atoms, 24 k-points, bands at 76 k-points): 14 s on 16 vCPUs (AMD EPYC).", "r²SCAN single point with band energies (14 atoms, 24 k-points, bands at 21 k-points): 7 s on 4 vCPUs (AMD EPYC).", "r²SCAN+SOC single point with band energies (14 atoms, 24 k-points, with a search for the band edges): 6.5 min on 16 vCPUs (AMD EPYC).", "Together these used 1.8 vCPU-hours."]}}